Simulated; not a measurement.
{"formula": "Ba3PtIn2", "space_group": "C2/c", "property": "relaxed structure and formation energy", "method": {"name": "r²SCAN", "program": "our DFT code", "known_error": "On alloys and other crystals with few anions or none in our tests, it missed measured formation enthalpies by 0.05 eV per atom and volumes by 1.5% on average. Its competing phases and elements may have used any of our builds. Put on one zero, their energies agreed within 0.13 meV per atom in nine of ten, but about one magnetic run in fifty ended in another state."}, "notes": ["The values with spin–orbit coupling rest on a further run, with no atom moved. All the others leave it out. In our tests on six compounds, our DFT code and VASP differed by 0.01 eV per atom on average in the coupling's effect on the formation energy.", "The hull is built from a list of measured and predicted phases of these elements, in the same method. Most of those were relaxed by a learned potential and then loosely by DFT, which in a few left the potential's cell as it was.", "In our tests the cohesive energies of 22 transition metals missed by 0.4 eV per atom on average, and a compound carries its elements' errors in proportion.", "The states at the Fermi level are averaged over about 0.1 eV.", "A label such as Ba1 counts that element's sites, in the structure's order.", "The formation energy is relative to bcc Ba, fcc Pt and tetragonal In.", "Our list of phases has no other structure of this formula, so none was compared."], "values": {"formation_energy_eV_per_atom": -0.624, "energy_above_hull_meV_per_atom": 65, "cohesive_energy_eV_per_atom": 3.39, "band_gap_eV": 0.0, "states_at_fermi_level_per_eV_per_atom": 0.69, "unenhanced_sommerfeld_coefficient_mJ_per_K2_per_mol_of_atoms": 1.62, "density_g_per_cm3": 6.19, "volume_Å3_per_atom": 37.42, "magnetic_order": "none", "formation_energy_with_spin_orbit_eV_per_atom": -0.611, "band_gap_with_spin_orbit_eV": 0.0, "states_at_fermi_level_with_spin_orbit_per_eV_per_atom": 0.7, "dimensions_of_bonding": 3, "is_polar": false, "nearest_neighbours_Å": {"Pt–In": 2.77, "Ba–Pt": 3.2}, "neighbours": {"Ba1": "3 Pt (1 at 3.20 and 2 at 3.90 Å), 4 In (2 at 3.59 and 2 at 3.86 Å) and 2 Ba at 4.09 Å", "Ba2": "2 Pt at 3.21 and 3.77 Å, 5 In at 3.52 to 3.94 Å and 1 Ba at 3.92 Å", "Pt": "2 In at 2.77 Å (129° apart) and 7 Ba (3 at 3.20 to 3.21 and 4 at 3.77 to 3.90 Å)", "In": "1 Pt at 2.77 Å, 1 In at 2.84 Å (Pt–In–In 130°) and 7 Ba at 3.52 to 3.94 Å"}, "lowest_mixture_of_other_formulas": [{"formula": "BaIn2", "space_group": "Imma", "share_of_atoms": 0.5, "formation_energy_eV_per_atom": -0.655, "structure_is_from": "the Materials Project"}, {"formula": "Ba2Pt", "space_group": "R-3m", "share_of_atoms": 0.5, "formation_energy_eV_per_atom": -0.723, "structure_is_from": "Alexandria"}], "energy_above_that_mixture_meV_per_atom": 65}, "structure": {"cell": {"a": 11.209, "b": 11.531, "c": 7.307, "beta": 108.07}, "sites": [["Ba", "4e", 0, 0.0797, 0.25], ["Ba", "8f", 0.1587, 0.3839, 0.0554], ["Pt", "4e", 0, 0.8019, 0.25], ["In", "8f", 0.1619, 0.3012, 0.5799]], "relaxed_in": "r²SCAN", "before_relaxation": {"source": "a calculated one from the Alexandria database", "space_group": "C2/c", "cell": {"a": 11.155, "b": 11.885, "c": 7.217, "beta": 109.21}, "sites": [["Ba", "4e", 0, 0.0841, 0.25], ["Ba", "8f", 0.1652, 0.3844, 0.063], ["Pt", "4e", 0, 0.8043, 0.25], ["In", "8f", 0.1587, 0.3072, 0.5743]]}}, "notes_on_the_results": {"notes": ["DFT reaches this structure both by itself and after a learned potential has taken the relaxation's first steps. No distortion of lower symmetry was looked for, except any that an order of spins or orbitals brings, so the crystal may be unstable against one.", "No moments survive from a start with parallel spins."]}, "run_times": {"relaxation_and_ground_state": ["The learned potential PET-MAD, first guess at the structure, which DFT may not use (12 atoms): 12 s on 4 vCPUs (Intel Xeon).", "Our DFT code, r²SCAN single point, 3 runs (12 atoms): from 16 s (80 k-points, light settings) to 43 s (24 k-points, spin-polarised) on 4 vCPUs (AMD EPYC), summing to 83 s.", "Our DFT code, r²SCAN single point (12 atoms, 80 k-points, spin-polarised, light settings): 13 s on 16 vCPUs (AMD EPYC).", "Our DFT code, r²SCAN relaxation, 4 runs (12 atoms): from 10 s (36 k-points, 5 steps) to 46 s (90 k-points, 15 steps) on 16 vCPUs (AMD EPYC), summing to 1.7 min.", "Our DFT code, r²SCAN single point with band energies (12 atoms, 96 k-points, bands at 160 k-points): 21 s on 16 vCPUs (AMD EPYC).", "Our DFT code, r²SCAN single point with density of states (12 atoms, 54 k-points, 432-point k-mesh for the density of states): 13 s on 16 vCPUs (AMD EPYC).", "Our DFT code, r²SCAN+SOC single point with density of states (12 atoms, 54 k-points, 432-point k-mesh for the density of states): 69 s on 16 vCPUs (AMD EPYC).", "Together these used 65 vCPU-minutes."]}}